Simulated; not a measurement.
{"formula": "Ge", "space_group": "Fd-3m", "property": "point defect", "of": {"defect": "interstitial Li"}, "method": {"name": "r²SCAN supercell at one k-point, searched from several starting structures in PBEsol, corrected for its size, and set against HSE06's band edges", "program": "VASP 6.6.1, with our DFT code for the band edges and the permittivity, and pydefect 0.10.1 for the correction", "known_error": "This sort of defect wasn't checked systematically, but donors' levels deeper than 0.1 eV were 0.4 eV from measured ones on average, and anion vacancies' 0.6 eV; formation energies were 0.5 eV off for Schottky and Frenkel pairs, nearly all in halides, and a like calculation of neutral oxygen vacancies was 0.8 eV off."}, "notes": ["Charges from +1 to −1 were calculated, in a supercell of 68 atoms whose images lie 10.8 Å apart. There, at one mean-value k-point, away from Γ, VASP relaxed five defect structures with PBEsol, and then, with r²SCAN, the best at each charge that the defect held. A relaxation stops, often at its first step in the second functional, once it is predicted to gain under 4 meV more in the first or 8 meV in the second, and that gain is counted. One that runs out of steps may have up to 50 meV left. The size correction (after Kumagai and Oba) uses a static permittivity of 11.6.", "Only its likeliest places were calculated, so a lower one may have been missed. Only the nearest neighbours are listed, so longer bonds may be left out."], "values": {"host_band_gap_eV": 1.42, "stable_charges": [1, 0], "transition_levels": [{"charges": "+1/0", "above_valence_band_eV": 1.4, "below_conduction_band_eV": 0.02, "kind": "shallow donor"}], "formation_energy_with_fermi_level_at_valence_band_top_eV": {"+1": -0.7, "0": 0.7}, "formation_energy_with_fermi_level_in_mid_gap_eV": 0.01, "growth_for_these_energies": {"favours_the_defect": "most", "chemical_potentials_from_elements_at_0_K_eV": {"Li": -0.6}, "in_equilibrium_with": ["the phases into which the crystal would decompose, in its place", "solid LiGe from the Materials Project"]}}, "structure": {"origin_choice": 2, "cell": {"a": 15.249}, "sites": [["Ge", "8a", 0.125, 0.125, 0.125], ["Ge", "32e", 0.2169, 0.2169, 0.2169], ["Ge", "96g", 0.0674, 0.0674, 0.3704]], "relaxed_in": "r²SCAN", "starting_structure": "a calculated one from the Materials Project"}, "ground_state": {"method": "r²SCAN", "program": "our DFT code", "energy_above_hull_meV_per_atom": 45, "magnetic_order": "none"}, "notes_on_the_results": {"notes": ["Aligned by the mean electrostatic potential, HSE06's valence-band top lies 0.13 eV below r²SCAN's, and its conduction-band bottom 0.21 eV above r²SCAN's, whose gap is 1.07 eV with the supercell's settings. Unless it is said below, a deep level stays put while those edges move, so its depth changes by that edge's shift.", "The level (+1/0) is shallow: no deeper state of its electron was found by a search that began in PBEsol, and a hydrogen-like model with a calculated band mass of 0.2 free-electron masses binds it by roughly 0.02 eV.", "At a charge of +1, it has 20 Ge at 3.28 to 3.67 Å.", "These energies put the crystal 45 meV per atom above its competing phases of other formulas, so it is taken as level with them, which narrows the chemical potentials' range or fixes them. From its element at 0 K, whatever else that would form, it costs 0.60 eV less.", "With the Fermi level less than 0.70 eV above the valence-band top its energy is below zero, so it would form until it had pushed the Fermi level back.", "The remaining notes are on the crystal's structure and ground state.", "Another structure of this formula, a measured one (COD 9011999) in space group Fd-3m too but with its atoms arranged differently, lies 44 meV per atom below the crystal.", "At its size, the gap in r²SCAN is typically 20 to 40% too narrow, by our tests, and can be under half the real one."]}, "run_times": {"this_property": ["Our DFT code, r²SCAN single point (34 atoms, 16 k-points): 17 s on 4 vCPUs (AMD EPYC).", "Our DFT code, HSE06 single point with band energies (34 atoms, 16 k-points, bands at 1 k-point): 1.9 min on 32 vCPUs (AMD EPYC).", "Our DFT code, r²SCAN single point with band energies (34 atoms, 3×3×3 k-mesh, bands at 4 k-points): 10 s on 16 vCPUs (AMD EPYC).", "Our DFT code, r²SCAN DFPT Γ-point phonons, permittivity and Born charges with their ground state (34 atoms, 3×3×3 k-mesh, 4×4×4 k-mesh for the density and further k-points of its own for the field's response): 4.8 min on 16 vCPUs (AMD EPYC).", "pydefect, finite-size charge corrections, 5 runs: 2 to 3 s each on 4 vCPUs (AMD EPYC), summing to 14 s.", "Its runs, timed or not, include those on the perfect crystal, and any on an element, but not those behind its hull of competing phases."]}}